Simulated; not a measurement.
{"material": "amorphous MgAl₂O₄", "defect": "Cl in place of O", "method": "These results are calculated by density functional theory, in the hybrid HSE06 unless a key names another functional. The film is modelled by 6 periodic cells, with no surface, which were chosen from 8 for a low energy and a wide gap. First the learned potential PET-MAD-S 1.6 quenched them from the melt at about 60 K/ps, with springs to keep hot anions from pairing. r²SCAN then aged each by keeping whichever of over 100 local disturbances lowered it, and r²SCAN+rVV10 relaxed it to zero stress. Plain r²SCAN then relaxed its atoms once more. Each site is a random O atom of a cell. The film only relaxes about the defect, and isn't melted or annealed with it, so an impurity that was there during growth may be bonded otherwise. Our plane-wave PAW DFT code relaxed each charge at fixed volume and spin, first in r²SCAN (500 eV) from distorted starts and from the neighbouring charges' structures, and then in HSE06 (450 eV) from the best of those, at the k-point (¼, ¼, ¼), with Γ too for the band edges. Spin–orbit coupling and zero-point motion are left out. Charged cells have Kumagai and Oba's correction, and vertical levels that of Gake et al., both in our own code, with the film's dielectric constants from perturbation theory in r²SCAN, at Γ in one to three of its cells.", "known_error": "In our tests, mostly on vacancies, H and main-group guests in oxides and nitrides, a site's thermodynamic level in HSE06 moved by 0.05 eV in VASP at the same structures (root mean square), by 0.2 in a cell four times as large, and by 0.2 with 60% more starts, which moved a mean of six sites by 0.1. Most hardly moved, and a few by 1 eV or more. Those starts moved HSE06's vertical levels by 0.4 eV, and formation energies in both HSE06 and r²SCAN by 0.2, apart from two sites in Si₃N₄. Where we compared them, HSE06's gaps of such cells lay from about 1.5 eV under measured ones (SiO₂ and AlN) to about 1 over (Nb₂O₅), so whether a level near an edge is in a real film's gap isn't settled.", "check_against_measurements": "In HSE06, eleven vertical levels in amorphous oxides were 0.9 eV from measured absorption, photoemission and detrapping energies (root mean square), which misses our bar of 0.6, though an absorption also has the attraction that these leave out. The error in a change was 1.2 eV, against 2.1 for predicting none. HSE06's thermodynamic levels in two silicate glasses failed against redox potentials in melts: under 80% of pairs were in order, and changes were worse than predicting none. A melt compensates each charge and these cells don't, and the errors follow the defect's charge, by about 1 eV for each unit.", "definitions": "A level is the Fermi level at which two relaxed charges are equal in energy, whatever barrier lies between them. A vertical level keeps the atoms of its first charge, and has no attraction between electron and hole. Each method's edges are its own highest filled and lowest empty levels of the same cell with nothing added. They can be tail states, and they and the film's own traps can lie on the miscoordinated atoms that a fast quench leaves. U is the level at which a charge gains an electron less that at which it loses one. It is given only at sites where every carrier is on or beside the defect, so its mean needn't be the difference of the mean levels. A carrier counts as spread if under about half of it lies in a sphere of 15 atoms' volume. So small a cell can't hold a shallow, hydrogen-like state. A state with no unpaired electron is spin-restricted. Each method has its own state of each charge, which is the lowest that it found, except that one with a spread carrier has to be 0.7 eV lower to count, and one with a carrier trapped elsewhere 0.5 eV. Charges that weren't tried can be lower, as the film itself can trap further carriers. A bond is any contact within 0.45 Å of the covalent radii's sum that no third atom bridges at over 80°. Formation energies have the Fermi level at the method's own valence edge, and exchange atoms with Cl₂ molecules and O₂ molecules. They leave out what the glass itself gained, where undoing the defect shows a gain. An atom's spin or share is that in its Voronoi cell.", "charges_tried": ["+1", "0", "−1"], "site": "1 of 6", "place_angstrom": [8.13, 1.91, 5.16], "bonds_of_the_O_that_was_there_in_r2scan": "Al at 1.79, Al at 1.93, Mg at 1.95, Mg at 1.96 Å", "the_host_cells_atoms_by_number_of_bonds_in_r2scan": {"Al": {"4": 15, "5": 14, "6": 1}, "Mg": {"4": 8, "5": 6, "6": 1}, "O": {"2": 1, "3": 34, "4": 25}}, "structure_before_relaxing_made_from_the_r2scan_host": {"lattice_angstrom": [[10.447, 0.019, -0.04], [0.021, 10.266, 0.181], [-0.04, 0.179, 10.483]], "positions_angstrom": {"Al1": [1.26, 9.81, 3.85], "Al2": [0.5, 5.47, 6.06], "Al3": [0.88, 9.59, 0.73], "Al4": [9.5, 1.02, 5.87], "Al5": [7.28, 7.59, 9.92], "Al6": [8.82, 6.41, 8.09], "Al7": [5.81, 3.59, 3.94], "Al8": [3.01, 1.25, 1.59], "Al9": [2.69, 9.31, 6.82], "Al10": [2.61, 4.46, 4.42], "Al11": [8.78, 2.96, 1.05], "Al12": [8.59, 1.31, 3.38], "Al13": [6.08, 1.05, 8.55], "Al14": [-0.02, 8.35, 6.32], "Al15": [10.11, 1.51, 8.99], "Al16": [6.67, 5.59, 6.21], "Al17": [2.53, 4.34, 1.5], "Al18": [4.44, 6.99, 9.82], "Al19": [10.18, 4.74, 2.85], "Al20": [4.85, 5.85, 2.76], "Al21": [2.59, 7.57, 1.63], "Al22": [6.97, 7.8, 2.28], "Al23": [10.04, 7.88, 3.13], "Al24": [8.16, 9.79, 7.99], "Al25": [4.93, 3.29, 6.98], "Al26": [8.31, 9.95, 0.69], "Al27": [6.52, 5.01, 0.51], "Al28": [3.02, 1.26, 8.93], "Al29": [1.56, 2.87, 6.96], "Al30": [5.95, 0.3, 2.87], "Mg31": [8.68, 3.75, 5.47], "Mg32": [3.55, 6.3, 6.71], "Mg33": [9.9, 6.55, 0.6], "Mg34": [7.75, 8.5, 5.01], "Mg35": [5.0, 9.57, 0.45], "Mg36": [0.29, 4.43, 9.39], "Mg37": [1.4, 7.34, 9.02], "Mg38": [5.56, 8.5, 7.25], "Mg39": [3.33, 4.59, 9.17], "Mg40": [4.09, 8.54, 4.29], "Mg41": [5.49, 2.54, 1.22], "Mg42": [0.75, 2.35, 4.04], "Mg43": [7.63, 3.83, 8.84], "Mg44": [6.4, 1.0, 5.35], "Mg45": [3.48, 1.31, 4.71], "O46": [8.1, 4.94, 7.19], "O47": [8.33, 7.61, 3.38], "O48": [6.29, 2.11, 3.04], "O49": [1.29, 7.9, 0.38], "O50": [3.16, 6.56, 8.63], "O51": [5.9, 4.55, 2.19], "O52": [6.51, 10.25, 7.29], "O53": [3.9, 7.97, 0.52], "O54": [0.26, 6.43, 2.46], "O55": [2.41, 2.96, 5.32], "O56": [3.41, 2.98, 7.92], "O57": [8.26, 8.09, 8.47], "O58": [1.31, 1.8, 8.44], "O59": [5.7, 8.05, 9.17], "O60": [10.15, 0.65, 4.17], "O61": [3.54, 2.92, 1.36], "O62": [8.53, 8.11, 0.65], "O63": [0.98, 4.48, 7.48], "O64": [10.07, 4.85, 4.65], "O65": [2.24, 0.46, 0.18], "O66": [4.96, 10.26, 4.51], "O67": [8.47, 1.17, 1.51], "O68": [6.98, 4.56, 4.82], "O69": [6.47, 6.74, 0.97], "O70": [3.47, 0.06, 7.75], "O71": [7.61, 5.84, 9.54], "O72": [6.65, 9.45, 1.67], "O73": [9.95, 10.44, 10.28], "O74": [6.72, 7.32, 6.18], "O75": [9.02, 9.45, 6.33], "O76": [9.4, 4.67, 1.2], "O77": [1.54, 4.07, 2.99], "O78": [4.29, 4.69, 4.03], "O79": [7.11, 3.31, 0.3], "O80": [9.12, 1.01, 7.67], "O81": [9.45, 2.94, 2.91], "O82": [1.84, 4.65, 10.42], "O83": [4.72, 1.17, 9.65], "O84": [0.08, 2.43, 6.05], "O85": [3.9, 8.13, 6.25], "O86": [7.34, 0.18, 9.45], "O87": [1.24, 8.59, 7.5], "O88": [9.44, 2.98, 9.72], "O89": [2.2, 10.16, 5.4], "O90": [4.61, 0.6, 1.73], "O91": [6.28, 2.67, 7.94], "O92": [7.46, 10.18, 4.02], "O93": [10.21, 6.29, 9.2], "O94": [5.47, 7.4, 3.31], "O95": [2.14, 5.79, 5.45], "O96": [2.59, 8.63, 3.02], "O97": [5.09, 2.52, 5.4], "O98": [3.23, 5.92, 1.98], "O99": [0.41, 8.31, 4.65], "O100": [2.06, 1.15, 3.04], "O101": [4.9, 5.28, 10.12], "O102": [0.18, 9.35, 2.34], "O103": [5.09, 5.05, 6.88], "O104": [9.89, 6.76, 6.63], "Cl105": [8.13, 1.91, 5.16]}}, "gap_in_hse06_ev": 5.34, "gap_in_r2scan_ev": 4.27, "levels": [{"charges": "+1/0", "above_valence_edge_in_hse06_ev": 5.12, "below_conduction_edge_in_hse06_ev": 0.22, "above_valence_edge_in_r2scan_ev": 4.26, "notes_on_hse06": ["Here a carrier lies mainly on the film's atoms beyond the defect's first neighbours at charge 0, in a trap that the film has anyway or that the defect made."]}, {"charges": "0/−1", "above_valence_edge_in_hse06_ev": 5.17, "below_conduction_edge_in_hse06_ev": 0.17, "above_valence_edge_in_r2scan_ev": 4.28, "notes_on_hse06": ["Here a carrier lies mainly on the film's atoms beyond the defect's first neighbours at charge 0 and −1, in a trap that the film has anyway or that the defect made."]}], "states_in_hse06": [{"charge": "+1", "unpaired_electrons": 0, "lowest_of_the_charges_tried_at_fermi_levels": "below 5.12 eV", "formation_energy_in_hse06_ev": 0.61, "formation_energy_in_r2scan_ev": 1.52, "correction_included_in_hse06_ev": 0.32, "bonds_of_the_added_Cl": "Al at 2.26, Mg at 2.40, Al at 2.68 Å", "unpaired_electrons_tried_in_either_method": [0], "starts": {"HSE06": 2, "r²SCAN": 9}, "largest_force_ev_per_angstrom": 0.023, "relaxed_positions_of_atoms_that_moved_over_0.15_angstrom": {"Al2": [0.45, 5.18, 6.04], "Al4": [9.71, 0.77, 5.93], "Al7": [5.83, 3.73, 4.02], "Al9": [2.58, 9.2, 6.75], "Al11": [8.84, 2.88, 0.9], "Al12": [8.67, 1.32, 3.21], "Al14": [-0.07, 8.09, 6.15], "Al16": [6.53, 5.65, 6.37], "Al19": [10.3, 4.49, 2.69], "Al21": [2.7, 7.61, 1.49], "Al22": [6.8, 7.87, 2.35], "Al23": [9.8, 7.92, 2.93], "Al28": [2.96, 1.13, 9.03], "Al29": [1.73, 2.71, 7.07], "Al30": [5.95, 0.45, 2.92], "Mg31": [8.58, 5.8, 4.45], "Mg33": [9.71, 6.25, 0.46], "Mg34": [7.55, 8.71, 5.09], "Mg35": [4.97, 9.63, 0.59], "Mg36": [0.34, 4.25, 9.44], "Mg37": [1.45, 7.19, 9.04], "Mg39": [3.47, 4.6, 9.1], "Mg40": [3.93, 8.66, 4.3], "Mg41": [5.48, 2.7, 1.33], "Mg42": [0.79, 2.29, 4.25], "O46": [7.75, 5.12, 7.51], "O47": [8.12, 7.64, 3.55], "O53": [3.94, 8.04, 0.38], "O54": [-0.49, 6.22, 2.52], "O58": [1.34, 1.92, 8.75], "O59": [5.81, 7.95, 9.09], "O62": [8.52, 8.13, 0.82], "O63": [0.82, 4.2, 7.42], "O64": [10.16, 4.57, 4.55], "O65": [2.28, 0.34, 0.26], "O68": [6.9, 4.91, 4.8], "O69": [6.33, 6.85, 1.01], "O70": [3.17, 0.07, 7.68], "O71": [7.87, 5.92, 9.99], "O72": [6.62, 9.54, 1.8], "O75": [9.05, 9.3, 6.28], "O76": [9.99, 4.29, 0.9], "O80": [9.21, 0.8, 7.67], "O81": [9.34, 2.93, 2.76], "O82": [1.98, 4.81, 10.27], "O83": [4.68, 0.97, 9.58], "O84": [0.72, 1.61, 6.19], "O87": [1.19, 8.29, 7.33], "O88": [9.29, 2.85, 9.57], "O89": [2.3, 9.88, 5.19], "O92": [7.49, 10.44, 4.13], "O93": [10.27, 6.16, 9.05], "O94": [5.32, 7.5, 3.33], "O96": [2.55, 8.66, 2.85], "O99": [0.28, 8.22, 4.46], "O104": [9.68, 6.51, 6.35], "Cl105": [8.27, 2.48, 5.59]}}, {"charge": "0", "unpaired_electrons": 1, "carriers": "some trapped elsewhere in the film", "lowest_of_the_charges_tried_at_fermi_levels": "above 5.12 eV and below 5.17 eV", "formation_energy_in_hse06_ev": 5.73, "formation_energy_in_r2scan_ev": 5.78, "bonds_of_the_added_Cl": "Al at 2.26, Mg at 2.40 Å", "atoms_with_most_spin": [{"atom": "Mg31", "spin": 0.3, "from_the_added_atom_angstrom": 3.5, "bonds": "O at 1.89, O at 2.00, O at 2.08 Å"}, {"atom": "Al19", "spin": 0.11, "from_the_added_atom_angstrom": 4.1, "bonds": "O at 1.82, O at 1.84, O at 1.85, O at 1.85, O at 1.91 Å"}], "other_minima": [{"uncorrected_energy_over_this_in_hse06_ev": 0.3, "unpaired_electrons": 1}], "unpaired_electrons_tried_in_either_method": [1], "starts": {"HSE06": 4, "r²SCAN": 19}, "largest_force_ev_per_angstrom": 0.029, "relaxed_positions_of_atoms_that_moved_over_0.15_angstrom": {"Al2": [0.34, 5.23, 6.02], "Al4": [9.74, 0.77, 5.93], "Al7": [5.71, 3.72, 4.04], "Al11": [8.87, 2.89, 0.93], "Al12": [8.79, 1.24, 3.19], "Al14": [-0.04, 8.14, 6.2], "Al16": [6.55, 5.68, 6.39], "Al19": [10.3, 4.58, 2.66], "Al21": [2.67, 7.63, 1.48], "Al27": [6.6, 5.09, 0.65], "Al29": [1.7, 2.75, 7.05], "Al30": [5.98, 0.45, 2.91], "Mg31": [8.28, 5.6, 4.01], "Mg33": [9.68, 6.25, 0.49], "Mg34": [7.63, 8.66, 5.03], "Mg36": [0.34, 4.28, 9.44], "Mg39": [3.5, 4.61, 9.14], "Mg40": [4.0, 8.66, 4.31], "Mg41": [5.49, 2.73, 1.36], "O46": [7.79, 5.15, 7.52], "O48": [6.22, 2.25, 3.14], "O53": [3.96, 8.05, 0.4], "O54": [0.03, 6.36, 2.33], "O58": [1.32, 1.93, 8.72], "O59": [5.8, 7.95, 9.05], "O62": [8.45, 8.13, 0.79], "O63": [0.72, 4.19, 7.38], "O64": [10.04, 4.77, 4.48], "O68": [6.78, 4.85, 4.87], "O69": [6.28, 6.86, 0.96], "O70": [3.24, 0.14, 7.65], "O71": [7.87, 5.92, 9.97], "O76": [10.0, 4.3, 0.9], "O78": [4.22, 4.85, 4.08], "O80": [9.22, 0.81, 7.67], "O81": [9.58, 2.81, 2.78], "O82": [1.99, 4.73, 10.29], "O83": [4.68, 1.02, 9.58], "O84": [0.74, 1.61, 6.17], "O87": [1.22, 8.4, 7.38], "O88": [9.28, 2.88, 9.58], "O89": [2.38, 9.92, 5.2], "O92": [7.54, 10.43, 4.1], "O93": [10.3, 6.2, 9.12], "O95": [1.98, 5.75, 5.54], "O101": [5.07, 5.27, 10.09], "O103": [4.97, 5.06, 6.97], "O104": [9.75, 6.59, 6.51], "Cl105": [8.31, 2.49, 5.55]}}, {"charge": "−1", "unpaired_electrons": 0, "carriers": "some trapped elsewhere in the film", "lowest_of_the_charges_tried_at_fermi_levels": "above 5.17 eV", "formation_energy_in_hse06_ev": 10.9, "formation_energy_in_r2scan_ev": 10.06, "correction_included_in_hse06_ev": 0.18, "bonds_of_the_added_Cl": "Al at 2.26, Mg at 2.32, Mg at 2.35, Al at 2.67 Å", "trapped_pairs": [{"what": "a pair of electrons", "mainly_on": [{"atom": "Al16", "share": 0.33, "from_the_added_atom_angstrom": 4.2, "bonds": "O at 1.77, O at 1.85, O at 1.87 Å"}, {"atom": "Al6", "share": 0.16, "from_the_added_atom_angstrom": 4.7, "bonds": "O at 1.88, O at 1.88, O at 1.91, O at 1.92, O at 1.96 Å"}]}], "other_minima": [{"uncorrected_energy_over_this_in_hse06_ev": 0.95, "unpaired_electrons": 2}], "unpaired_electrons_tried_in_either_method": [0, 2], "starts": {"HSE06": 3, "r²SCAN": 31}, "largest_force_ev_per_angstrom": 0.018, "relaxed_positions_of_atoms_that_moved_over_0.15_angstrom": {"Al2": [0.58, 5.28, 6.1], "Al4": [9.79, 0.87, 5.99], "Al6": [8.75, 6.24, 7.98], "Al9": [2.52, 9.33, 6.81], "Al12": [8.82, 1.16, 3.18], "Al16": [6.41, 6.04, 6.24], "Al20": [4.84, 5.84, 2.61], "Al29": [1.83, 2.81, 6.98], "Mg31": [8.48, 4.63, 5.78], "Mg32": [3.31, 6.32, 6.73], "Mg34": [7.62, 8.63, 4.96], "Mg36": [0.2, 4.44, 9.11], "Mg38": [5.22, 8.76, 7.29], "Mg39": [3.17, 4.64, 9.05], "Mg40": [4.29, 8.42, 4.37], "Mg43": [7.81, 3.75, 8.84], "O46": [9.18, 4.45, 7.63], "O48": [6.17, 2.21, 3.08], "O56": [3.52, 2.86, 7.88], "O58": [1.42, 1.8, 8.54], "O63": [1.45, 4.49, 7.47], "O64": [10.1, 4.63, 4.69], "O68": [6.78, 4.86, 4.85], "O70": [3.46, -0.1, 7.78], "O74": [6.15, 7.75, 5.84], "O76": [9.21, 4.66, 1.31], "O80": [9.29, 0.84, 7.72], "O81": [9.57, 2.79, 2.8], "O82": [1.7, 4.63, 10.34], "O84": [0.44, 2.16, 6.16], "O85": [3.63, 8.13, 6.23], "O87": [1.07, 8.66, 7.51], "O88": [9.55, 2.88, 9.86], "O92": [7.5, 10.41, 4.05], "O94": [5.47, 7.37, 3.13], "O95": [2.07, 5.81, 5.31], "O103": [4.88, 5.16, 6.85], "O104": [9.94, 6.61, 6.54], "Cl105": [8.14, 2.32, 5.49]}}]}